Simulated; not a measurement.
{"formula": "Nd3WO6(BO3)", "space_group": "P6_3", "property": "spontaneous polarisation and its reversal", "method": {"name": "r²SCAN, by the Berry phase along a path from a relaxed non-polar structure, at 0 K", "program": "Our DFT code, with our own scripts for that structure, the path, the branch and the barrier", "known_error": "In our tests on 22 ferroelectric phases, the polarisation at 0 K was typically 28% from the one measured at finite temperature and usually too high, by half or more in all five with barriers under 5 meV per atom. At worst it was 6.6 times the measured one in SrBi₂Ta₂O₉ and 3.5 times in Sn₂P₂S₆, or 1.9 and 2.3 times other published values, which we took up only after seeing those misses. No measurement tests the barrier or the field."}, "notes": ["The polarisation is the change from the reference, a non-polar structure halfway to the reversed crystal, on the one branch that the Berry phase follows over 7 points of a path from there to the crystal, which are interpolated and not relaxed. It is the charge that this route carries, and one that moves other atoms, or turns whole molecules, can give another size or the opposite sign.", "The reference was relaxed with its symmetry held, and is given with its own axes, origin and order of sites.", "The reference is the top of the path. Another route could be easier.", "The ideal field comes from the path's steepest slope of the energy against the polarisation, with the whole crystal turning over at once. Real crystals switch at far lower fields, by moving the walls between domains, if they don't break down first.", "Of four far references that were found, DFT was given only the two that a learned potential, PET-OMat, chose after relaxing each itself. No value here is the potential's.", "References were sought only in the crystal's primitive cell. An antipolar order that needs a larger cell wasn't tried, and could lie far lower, even below the crystal.", "The tests that give the known error had no compound of Nd.", "The values leave out spin–orbit coupling.", "The remaining notes are on the crystal's structure and ground state.", "Nd is calculated as trivalent, with its 4f electrons held in the core, so their moment and levels are left out. Its PAW file is pslibrary's, regenerated with an added f projector that was set by agreement with VASP.", "The gap in r²SCAN is usually too narrow, but the 4f levels that are left out, above all Pr's and Tb's, can really lie inside a wide gap, and make the real one narrower still.", "The ground state's values with spin–orbit coupling are our DFT code's without it, plus the changes that VASP finds in r²SCAN, since our DFT code can't add it with our PAW files that hold 4f electrons in the core."], "caution": "Some of these results are doubtful; see the notes after them.", "values": {"spontaneous_polarisation_μC_per_cm2": 44.6, "switching_barrier_upper_bound_meV_per_atom": 32.7, "polar_well_depth_upper_bound_meV_per_atom": 32.7, "ideal_switching_field_upper_bound_MV_per_cm": 19.3, "its_components_along_the_axes_μC_per_cm2": {"c": 44.6}, "quanta_between_branches_μC_per_cm2": {"c": 24.4}, "shifts_along_the_polarisation_Å": {"Nd": 0.47, "W": 0.24, "B": -0.4, "O1": -0.36, "O2": 0.27, "O3": 0.09}, "reference_band_gap_eV": 3.36, "reference_energy_above_the_crystal_meV_per_atom": 32.7, "reference_structure": {"space_group": "P6_3/m", "cell": {"a": 8.668, "c": 5.362}, "sites": [["Nd", "6h", 0.3719, 0.0915, 0.25], ["W", "2c", "1/3", "2/3", 0.25], ["B", "2a", 0, 0, 0.25], ["O", "6h", 0.0418, 0.8648, 0.25], ["O", "12i", 0.1562, 0.5069, 0.019]]}}, "structure": {"cell": {"a": 8.709, "c": 5.532}, "sites": [["Nd", "6c", 0.0841, 0.3589, 0], ["W", "2b", "1/3", "2/3", 0.4588], ["B", "2a", 0, 0, 0.3425], ["O", "6c", 0.046, 0.1755, 0.3505], ["O", "6c", 0.1389, 0.621, 0.2329], ["O", "6c", 0.2003, 0.7288, 0.6615]], "relaxed_in": "r²SCAN", "starting_structure": "a calculated one from the Materials Project"}, "ground_state": {"method": "r²SCAN", "program": "our DFT code", "energy_above_hull_meV_per_atom": 0, "magnetic_order_without_4f_moments": "none"}, "notes_on_the_results": {"notes": ["The shifts of the crystal's sites run from the reference to the crystal, and are measured from the mean of the O atoms. The largest shift in any direction is 0.61 Å, of O.", "The path has a gap at every point that was calculated.", "The search went on to far references, which take a large shear, or a shift of over 1.2 Å for some atom or 0.56 Å as a root mean square. Their paths' values are printed only for comparison, since a real crystal may well not switch by so long a route.", "A far one, in space group P6_322, lies 214 meV per atom above the crystal. Its unrelaxed path's barrier is 214 meV per atom, and it carries 65.1 μC/cm².", "A far one, in space group P6_3/mmc, lies 362 meV per atom above the crystal. Its unrelaxed path's barrier is 843 meV per atom, and it carries 44.6 μC/cm²."]}, "run_times": {"this_property": ["Our DFT code, r²SCAN relaxation, 4 runs (28 atoms): from 12 s (45 k-points, 2 steps) to 32 s (36 k-points, 13 steps) on 16 vCPUs (Intel Xeon), summing to 93 s.", "Our DFT code, r²SCAN single point (28 atoms, 175 k-points): 13 s on 16 vCPUs (Intel Xeon).", "Our DFT code, r²SCAN single point, 2 runs (28 atoms): 55 s (175 k-points) and 69 s (128 k-points) on 4 vCPUs (Intel Xeon).", "Our DFT code, r²SCAN single point with band energies, 6 runs (28 atoms, 45 k-points): from 8 s (bands at 18 k-points) to 24 s (bands at 21 k-points) on 16 vCPUs (Intel Xeon), summing to 1.8 min.", "Our DFT code, r²SCAN single point with band energies (28 atoms, 45 k-points, bands at 12 k-points): 34 s on 4 vCPUs (Intel Xeon).", "Our DFT code, r²SCAN single point with Berry-phase polarisation, 28 runs (28 atoms): from 31 s (45 k-points) to 49 s (54 k-points) on 4 vCPUs (Intel Xeon), summing to 19 min.", "The learned potential PET-OMat, screening of polarisation-switching paths (28 atoms, 4 paths): 21 s on 4 vCPUs (AMD EPYC).", "Together these used 2.4 vCPU-hours."]}}